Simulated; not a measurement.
{"material": "amorphous MgSiO₃ on GaN", "family": "amorphous insulators on GaN and silicon carbide", "design": {"channel": "GaN", "host": "Si", "guest": "Mg", "share": 0.5, "nitrogen": 0}, "what": "one cell of amorphous MgSiO₃", "formula": "Mg24O72Si24", "method": "Quenched from the melt with the learned potential PET-MAD, which also gave the vibrations, and relaxed with its cell in r²SCAN (our DFT code). The gap with vibrations is from one snapshot, so its difference from the gap at rest is noisy. A gap is at Γ. It passes over one filled level for every 20 anions, and up to as many empty ones that are spread over fewer than ten atoms. The optical permittivity is from r²SCAN in VASP.", "check_against_measurements": {"summary": "Barriers for holes were compared with 18 photoemission values from three groups, mostly of simple oxides on GaN. A change of insulator within one group's values was 0.63 eV off, against 1.03 eV for predicting no change, but among the metal oxides alone it was hardly better than predicting no change. Barriers for electrons failed the same check (1.6 eV off, no better than no change), and oxynitrides, the interface's own dipole and the other properties are unchecked.", "properties": {"barrier for holes": {"bar": "missed, with an error in a change of 0.63 eV, where 0.5 was allowed and predicting no change gives 1.03", "least_change_taken_as_resolved": "0.65 eV"}}, "failed": {"barrier for electrons": "an error in a change of 1.63 eV, against a bar of 0.50 and 1.60 for predicting no change"}}, "known_limit": "Against 12 measured cases on GaN and SiC, ten of this method's conduction edges were within about 0.8 eV, as often high as low. MgO's was about 3 eV too low, and that of an oxide of Al and Ti 1.5 eV too high. So a change in the barrier for electrons between insulators was no better than predicting none.", "caveats": ["By our own rule, a cell is partly crystallised if its cations' strongest Bragg peak is over half a perfect crystal's. Glassy ones have 0.15 to 0.4 of it, and some lie between.", "The hybrid's gaps of these glasses can miss those of real films by about 2 eV either way. Silica's is 9.9 eV against a measured 8.9 (Afanas'ev and Stesmans, 2000), and MgO's barriers on GaN are 2.3 eV for holes and 0.1 for electrons, against a measured 1.2 and 2.8 (Supardan and colleagues, 2019)."], "quench_ps": 13.8, "partly_crystallised": false, "density_g_cm3": 2.564, "optical_permittivity_zz": 2.396, "gap_ev": {"r2scan": 4.551, "hse06": 5.648, "dielectric_dependent_pbe0": 8.056, "dielectric_dependent_pbe0_with_vibrations": 7.664}, "cations": {"Mg": {"anions_around": 4.625, "median_bond_angstrom": 2.024}, "Si": {"anions_around": 4.042, "median_bond_angstrom": 1.628}}, "largest_force_left_ev_angstrom": 0.045, "structure_from_learned_potential": {"lattice_angstrom": [[11.619, 0.0, 0.0], [0.0, 11.619, 0.0], [0.0, 0.0, 11.619]], "sites_fractional": [["Mg", 0.6463, 0.0847, 0.8714], ["O", 0.3751, 0.8397, 0.9712], ["Mg", 0.0123, 0.4482, 0.9394], ["O", 0.1718, 0.1891, 0.3725], ["O", 0.2415, 0.6083, 0.6079], ["O", 0.3091, 0.9619, 0.3489], ["O", 0.611, 0.5417, 0.506], ["Mg", 0.5979, 0.71, 0.4468], ["O", 0.496, 0.1633, 0.7949], ["Mg", 0.7875, 0.9257, 0.0831], ["O", 0.5471, 0.1314, 0.5785], ["Si", 0.8695, 0.1391, 0.4915], ["O", 0.3124, 0.4276, 0.0031], ["O", 0.9334, 0.7084, 0.2765], ["Si", 0.2409, 0.3052, 0.0268], ["O", 0.4891, 0.0362, 0.9621], ["O", 0.7349, 0.8046, 0.203], ["O", 0.631, 0.6592, 0.0568], ["O", 0.8966, 0.6085, 0.7341], ["O", 0.2717, 0.7976, 0.5098], ["O", 0.8819, 0.2362, 0.5909], ["O", 0.8372, 0.4468, 0.9068], ["O", 0.4433, 0.5584, 0.7976], ["O", 0.7507, 0.3157, 0.1464], ["O", 0.4447, 0.4157, 0.1882], ["Mg", 0.0173, 0.7058, 0.1294], ["Si", 0.6678, 0.4339, 0.4426], ["O", 0.5817, 0.3694, 0.3531], ["Mg", 0.0197, 0.9251, 0.2631], ["Mg", 0.6996, 0.3887, 0.9928], ["Si", 0.6986, 0.8721, 0.8154], ["Si", 0.0894, 0.6959, 0.9162], ["Si", 0.6814, 0.1975, 0.115], ["O", 0.1152, 0.3907, 0.075], ["O", 0.562, 0.8712, 0.107], ["O", 0.0568, 0.418, 0.7736], ["Si", 0.2444, 0.2631, 0.2876], ["Si", 0.2765, 0.9204, 0.2146], ["O", 0.0393, 0.5622, 0.4851], ["O", 0.981, 0.4414, 0.2533], ["O", 0.5419, 0.7085, 0.2775], ["Mg", 0.8527, 0.3355, 0.2778], ["Mg", 0.1353, 0.1569, 0.5351], ["O", 0.7386, 0.0767, 0.1522], ["Si", 0.4293, 0.4783, 0.0641], ["O", 0.5084, 0.3534, 0.6851], ["O", 0.7909, 0.4547, 0.383], ["O", 0.1571, 0.2435, 0.9321], ["Si", 0.6152, 0.0269, 0.5094], ["O", 0.945, 0.8888, 0.1166], ["Mg", 0.5259, 0.8393, 0.6758], ["O", 0.7591, 0.0507, 0.5177], ["O", 0.5556, 0.2073, 0.1896], ["O", 0.6639, 0.2143, 0.9784], ["Mg", 0.2833, 0.5597, 0.7654], ["Mg", 0.1922, 0.4819, 0.4618], ["Si", 0.8214, 0.7831, 0.3131], ["Si", 0.4515, 0.924, 0.0416], ["Mg", 0.5656, 0.6278, 0.8997], ["Mg", 0.1054, 0.7138, 0.5207], ["O", 0.2253, 0.0183, 0.5552], ["O", 0.1386, 0.197, 0.7213], ["Si", 0.3384, 0.6731, 0.5283], ["Mg", 0.9492, 0.9102, 0.5004], ["Mg", 0.9201, 0.5631, 0.3647], ["O", 0.2785, 0.3859, 0.7586], ["O", 0.203, 0.4016, 0.2958], ["O", 0.1363, 0.3578, 0.5741], ["O", 0.8652, 0.9157, 0.3475], ["O", 0.8454, 0.1864, 0.3632], ["O", 0.6014, 0.7718, 0.8136], ["O", 0.3842, 0.9923, 0.1518], ["O", 0.8159, 0.8228, 0.7554], ["O", 0.5931, 0.052, 0.3726], ["O", 0.1555, 0.972, 0.1754], ["O", 0.3302, 0.5974, 0.4111], ["O", 0.8322, 0.4205, 0.6813], ["O", 0.2504, 0.2364, 0.1504], ["Si", 0.805, 0.5127, 0.7886], ["Si", 0.9263, 0.748, 0.7249], ["O", 0.2879, 0.0727, 0.8438], ["Si", 0.5549, 0.2248, 0.6824], ["Si", 0.4038, 0.1273, 0.8947], ["Si", 0.1076, 0.4626, 0.1983], ["O", 0.1391, 0.5949, 0.1879], ["O", 0.2086, 0.6344, 0.8875], ["Si", 0.226, 0.9237, 0.4604], ["Si", 0.4973, 0.3135, 0.2626], ["O", 0.6852, 0.3286, 0.5359], ["O", 0.1265, 0.7859, 0.0167], ["O", 0.9863, 0.0698, 0.5079], ["O", 0.3998, 0.6086, 0.0933], ["O", 0.4648, 0.6979, 0.5809], ["O", 0.0342, 0.7673, 0.8094], ["O", 0.3725, 0.2407, 0.9653], ["O", 0.5793, 0.8946, 0.5281], ["O", 0.7627, 0.7201, 0.4183], ["Mg", 0.752, 0.0483, 0.3146], ["Mg", 0.072, 0.9439, 0.0228], ["O", 0.0677, 0.0382, 0.8887], ["O", 0.0994, 0.8753, 0.4127], ["Si", 0.1576, 0.3403, 0.7134], ["O", 0.5371, 0.4466, 0.9805], ["Mg", 0.2843, 0.7161, 0.0336], ["O", 0.2939, 0.7861, 0.2015], ["Mg", 0.5448, 0.5287, 0.6659], ["Mg", 0.4501, 0.075, 0.2917], ["Si", 0.772, 0.303, 0.6392], ["Mg", 0.3786, 0.6526, 0.2573], ["O", 0.6941, 0.2277, 0.7277], ["O", 0.6342, 0.9713, 0.7401], ["O", 0.9972, 0.6124, 0.9788], ["O", 0.6736, 0.5457, 0.7844], ["O", 0.732, 0.9421, 0.9307], ["Mg", 0.9928, 0.4755, 0.6242], ["Si", 0.1573, 0.1294, 0.8473], ["O", 0.387, 0.2448, 0.3224], ["Si", 0.6087, 0.746, 0.159], ["Mg", 0.4276, 0.3902, 0.8413], ["O", 0.9723, 0.7802, 0.5984]]}, "structure_after_r2scan": {"lattice_angstrom": [[11.67, -0.119, 0.066], [-0.119, 11.52, 0.06], [0.066, 0.06, 11.608]], "sites_fractional": [["Mg", 0.6472, 0.0872, 0.8686], ["O", 0.3725, 0.8332, 0.9743], ["Mg", 0.0119, 0.4479, 0.9375], ["O", 0.1669, 0.1888, 0.3713], ["O", 0.2374, 0.6129, 0.6134], ["O", 0.3094, 0.9663, 0.347], ["O", 0.6098, 0.5436, 0.5055], ["Mg", 0.5949, 0.7151, 0.4494], ["O", 0.4942, 0.1595, 0.7923], ["Mg", 0.7914, 0.929, 0.0809], ["O", 0.546, 0.132, 0.5765], ["Si", 0.8692, 0.139, 0.491], ["O", 0.315, 0.4267, 0.0028], ["O", 0.9277, 0.7068, 0.2782], ["Si", 0.2415, 0.303, 0.0256], ["O", 0.4876, 0.0324, 0.9589], ["O", 0.7344, 0.8087, 0.2048], ["O", 0.6368, 0.6575, 0.06], ["O", 0.8987, 0.6101, 0.7369], ["O", 0.2731, 0.7995, 0.5058], ["O", 0.8811, 0.2391, 0.5877], ["O", 0.8373, 0.4445, 0.9057], ["O", 0.4444, 0.56, 0.7996], ["O", 0.7483, 0.3175, 0.1464], ["O", 0.4456, 0.4144, 0.1887], ["Mg", 0.0114, 0.7066, 0.1297], ["Si", 0.6665, 0.4368, 0.4415], ["O", 0.5793, 0.3692, 0.3549], ["Mg", 0.0217, 0.9319, 0.2621], ["Mg", 0.6985, 0.3912, 0.9934], ["Si", 0.7031, 0.8746, 0.8144], ["Si", 0.0876, 0.6953, 0.9174], ["Si", 0.6794, 0.1978, 0.1149], ["O", 0.117, 0.389, 0.0724], ["O", 0.5618, 0.8683, 0.1045], ["O", 0.058, 0.4155, 0.7727], ["Si", 0.2438, 0.2619, 0.2861], ["Si", 0.2772, 0.92, 0.2146], ["O", 0.042, 0.5603, 0.4824], ["O", 0.9836, 0.4373, 0.2524], ["O", 0.542, 0.7085, 0.2791], ["Mg", 0.8498, 0.3358, 0.2764], ["Mg", 0.1342, 0.1576, 0.5356], ["O", 0.7379, 0.0777, 0.1516], ["Si", 0.4302, 0.4786, 0.0652], ["O", 0.508, 0.3538, 0.6848], ["O", 0.7884, 0.4588, 0.3782], ["O", 0.1581, 0.24, 0.9323], ["Si", 0.6138, 0.0271, 0.5095], ["O", 0.9464, 0.8897, 0.1175], ["Mg", 0.5278, 0.8372, 0.6803], ["O", 0.7567, 0.0511, 0.5177], ["O", 0.5541, 0.2057, 0.1915], ["O", 0.6605, 0.215, 0.9787], ["Mg", 0.2846, 0.5619, 0.7687], ["Mg", 0.1927, 0.4799, 0.4582], ["Si", 0.8197, 0.7858, 0.3148], ["Si", 0.4513, 0.9193, 0.041], ["Mg", 0.5688, 0.6261, 0.9024], ["Mg", 0.1066, 0.7141, 0.5188], ["O", 0.225, 0.0204, 0.5547], ["O", 0.1402, 0.1955, 0.721], ["Si", 0.3361, 0.6748, 0.5314], ["Mg", 0.9487, 0.9084, 0.4994], ["Mg", 0.9259, 0.5588, 0.3623], ["O", 0.2793, 0.3868, 0.7579], ["O", 0.2052, 0.4022, 0.2909], ["O", 0.1387, 0.3569, 0.5733], ["O", 0.8688, 0.9191, 0.3455], ["O", 0.8476, 0.1863, 0.3619], ["O", 0.6068, 0.7712, 0.8159], ["O", 0.387, 0.9898, 0.1502], ["O", 0.8208, 0.8267, 0.7551], ["O", 0.5936, 0.051, 0.3721], ["O", 0.1592, 0.9722, 0.1726], ["O", 0.3286, 0.5965, 0.4154], ["O", 0.833, 0.4221, 0.6802], ["O", 0.25, 0.2338, 0.1496], ["Si", 0.8054, 0.5122, 0.7884], ["Si", 0.9297, 0.7505, 0.7267], ["O", 0.2853, 0.069, 0.8455], ["Si", 0.5539, 0.225, 0.6805], ["Si", 0.4025, 0.124, 0.8939], ["Si", 0.1092, 0.4611, 0.1949], ["O", 0.1377, 0.5961, 0.1831], ["O", 0.2031, 0.6286, 0.891], ["Si", 0.2264, 0.9264, 0.4594], ["Si", 0.4964, 0.3124, 0.2639], ["O", 0.6857, 0.331, 0.5351], ["O", 0.126, 0.7849, 0.0177], ["O", 0.984, 0.0697, 0.5099], ["O", 0.4003, 0.6087, 0.0963], ["O", 0.4619, 0.6977, 0.5839], ["O", 0.036, 0.7703, 0.8116], ["O", 0.3725, 0.2388, 0.9633], ["O", 0.5755, 0.8937, 0.5296], ["O", 0.7583, 0.7324, 0.4252], ["Mg", 0.7524, 0.0474, 0.3142], ["Mg", 0.0748, 0.9428, 0.0219], ["O", 0.0631, 0.0361, 0.8871], ["O", 0.1006, 0.8773, 0.4111], ["Si", 0.1593, 0.3399, 0.7128], ["O", 0.5377, 0.4493, 0.981], ["Mg", 0.2777, 0.7091, 0.0415], ["O", 0.2919, 0.7843, 0.2072], ["Mg", 0.5453, 0.5301, 0.6669], ["Mg", 0.4525, 0.0727, 0.2903], ["Si", 0.7718, 0.3042, 0.637], ["Mg", 0.3804, 0.6528, 0.2607], ["O", 0.692, 0.2281, 0.7266], ["O", 0.6384, 0.9721, 0.738], ["O", 0.9915, 0.6124, 0.98], ["O", 0.6746, 0.5436, 0.785], ["O", 0.7348, 0.9461, 0.929], ["Mg", 0.996, 0.4735, 0.6237], ["Si", 0.1566, 0.1269, 0.8467], ["O", 0.3842, 0.2427, 0.3229], ["Si", 0.6107, 0.7457, 0.1601], ["Mg", 0.427, 0.3898, 0.8418], ["O", 0.9766, 0.7797, 0.599]]}, "run_times": ["r²SCAN and HSE06 on the channel's crystal in our DFT code (4 atoms): 11 s on 16 vCPUs (Intel Xeon).", "melt, quench and vibrations of the glass with PET-MAD, 6 runs (120 atoms): 3,242 to 4,259 s each on 4 vCPUs (AMD EPYC).", "r²SCAN relaxation of the glass in our DFT code, 6 runs (120 atoms): 161 to 710 s each on 16 vCPUs (Intel Xeon).", "levels of the glass in our DFT code, once with HSE06 and twice with dielectric-dependent PBE0, 6 runs (120 atoms): 285 to 844 s each on 16 vCPUs (AMD EPYC, Intel Xeon).", "melt and quench of the insulator on the channel with PET-MAD, 10 runs (307 atoms): 911 to 2,134 s each on 16 vCPUs (AMD EPYC, Intel Xeon).", "r²SCAN relaxation of the stack in our DFT code, 10 runs (397 atoms): 292 to 1,177 s each on 16 vCPUs (AMD EPYC, Intel Xeon)."]}